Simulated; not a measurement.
{"formula": "FeCl3", "space_group": "P312", "property": "altermagnetism and spin splitting", "method": {"name": "r²SCAN+U+rVV10 (U = 2.5 eV on Fe)", "program": "dft", "known_error": "Its classing of a given order agreed with a second analysis for all 137 antiferromagnets in our tests, so it is as sure as the calculated order and structure."}, "notes": ["The remaining notes are on the crystal's structure and ground state.", "In our tests on five chlorides and bromides, the gap in r²SCAN with a U was up to 1.5 eV too narrow.", "r²SCAN+U+rVV10 can choose the wrong magnetic order, or give one to a crystal that really has none."], "structure": {"cell": {"a": 6.067, "c": 17.413}, "sites": [["Fe", "1a", 0, 0, 0], ["Fe", "1c", "1/3", "2/3", 0], ["Fe", "2g", 0, 0, 0.3324], ["Fe", "2i", "2/3", "1/3", 0.3326], ["Cl", "6l", 0.0219, 0.3336, 0.0785], ["Cl", "6l", 0.3331, 0.0199, 0.4107], ["Cl", "6l", 0.3337, 0.0225, 0.7462]], "relaxed_in": "r²SCAN+U+rVV10 (U = 2.5 eV on Fe)", "starting_structure": "a calculated one from the Open Quantum Materials Database"}, "values": {"is_altermagnet": false, "largest_spin_moment_within_a_sphere_μB": 4.06}, "measured": ["Measured on FeCl3 (R-3): ordered moment 4.3 μB (for Fe, 4.2 K, neutron diffraction).", "Measured on FeCl3 (rhombohedral): ordered moment 4.3 μB (for Fe, neutron diffraction)."], "ground_state": {"method": "r²SCAN+U+rVV10", "program": "dft", "energy_above_hull_meV_per_atom": 0, "magnetic_order": "antiferromagnetic"}, "notes_on_the_results": {"notes": ["In the calculated order, spins are parallel out to 3.50 Å, and opposed in all of the Fe1–Fe3 pairs at 5.79 Å and in all of the Fe4–Fe4 pairs at 5.83 Å. An element's sites are numbered as they come in the structure. The real crystal's pattern can be another.", "It isn't an altermagnet, since a translation takes one spin's atoms to the other's, which makes the two spins' bands the same at every k-point. None of the orders that were searched is one."]}}